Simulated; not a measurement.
{"formula": "Zr4TaZn5", "space_group": "P4/mmm", "property": "relaxed structure and formation energy", "method": {"name": "r²SCAN", "program": "dft", "known_error": "On alloys and other crystals with few anions or none in our tests, it missed measured formation enthalpies by 0.05 eV per atom and volumes by 1.5% on average. Its competing phases and elements may have used any of our builds. Put on one zero, their energies agreed within 0.13 meV per atom in nine of ten, but about one magnetic run in fifty ended in another state."}, "notes": ["A learned potential took the relaxation's first steps, and DFT finished it. No distortion of lower symmetry was looked for, except any that an order of spins or orbitals brings, so the crystal may be unstable against one.", "The values with spin–orbit coupling rest on a further run, with no atom moved and the spins started along c. All the others leave it out.", "The hull is built from a list of measured and predicted phases of these elements, in the same method. Most of those were relaxed by a learned potential and then loosely by DFT, which in a few left the potential's cell as it was.", "In our tests the cohesive energies of 22 transition metals missed by 0.4 eV per atom on average, and a compound carries its elements' errors in proportion.", "The states at the Fermi level are averaged over about 0.1 eV.", "A label such as Zr1 counts that element's sites, in the structure's order.", "The formation energy is relative to ω-Zr (lower in r²SCAN than its usual form), bcc Ta and hcp Zn.", "Our list of phases has no other structure of this formula, so none was compared."], "caution": "Some of these results are doubtful; see the notes after them.", "values": {"formation_energy_eV_per_atom": -0.218, "energy_above_hull_meV_per_atom": 89, "cohesive_energy_eV_per_atom": 4.03, "band_gap_eV": 0.0, "states_at_fermi_level_per_eV_per_atom": 0.26, "unenhanced_sommerfeld_coefficient_mJ_per_K2_per_mol_of_atoms": 0.61, "density_g_per_cm3": 8.14, "volume_Å3_per_atom": 17.81, "magnetic_order": "antiferromagnetic", "kind_of_order_is_decided_in_this_method": true, "net_moment_μB_per_formula_unit": 0.0, "formation_energy_with_spin_orbit_eV_per_atom": -0.218, "band_gap_with_spin_orbit_eV": 0.0, "states_at_fermi_level_with_spin_orbit_per_eV_per_atom": 0.27, "dimensions_of_bonding": 3, "is_polar": false, "nearest_neighbours_Å": {"Ta–Zn": 2.75, "Zr–Zn": 2.87}, "neighbours": {"Zr1": "8 Zn (4 at 2.87 and 4 at 2.88 Å), 1 Ta at 3.02 Å and 5 Zr (1 at 3.27 and 4 at 3.35 Å)", "Zr2": "8 Zn (4 at 2.88 and 4 at 2.89 Å) and 6 Zr (1 at 3.27, 1 at 3.29 and 4 at 3.35 Å)", "Ta": "8 Zn at 2.75 Å, 2 Zr at 3.02 Å and 4 Ta at 3.35 Å", "Zn1": "8 Zr at 2.89 Å and 6 Zn (2 at 3.28 and 4 at 3.35 Å)", "Zn2": "4 Ta at 2.75 Å, 2 Zn at 2.80 and 3.25 Å and 4 Zr at 2.87 Å", "Zn3": "8 Zr at 2.88 Å and 6 Zn (1 at 3.25, 1 at 3.28 and 4 at 3.35 Å)"}, "lowest_mixture_of_other_formulas": [{"formula": "ZrZn", "space_group": "Pm-3m", "share_of_atoms": 0.6, "formation_energy_eV_per_atom": -0.322, "structure_is_from": "the Materials Project"}, {"formula": "ZrZn2", "space_group": "Fd-3m", "share_of_atoms": 0.3, "formation_energy_eV_per_atom": -0.374, "structure_is_from": "the Materials Project"}, {"formula": "Ta", "space_group": "P-42_1m", "share_of_atoms": 0.1, "formation_energy_eV_per_atom": -0.01, "lies_below_the_elements_reference": true, "structure_is_from": "the Materials Project"}], "energy_above_that_mixture_meV_per_atom": 89}, "structure": {"cell": {"a": 3.351, "c": 15.862}, "sites": [["Zr", "2g", 0, 0, 0.1901], ["Zr", "2g", 0, 0, 0.3962], ["Ta", "1a", 0, 0, 0], ["Zn", "1d", 0.5, 0.5, 0.5], ["Zn", "2h", 0.5, 0.5, 0.0883], ["Zn", "2h", 0.5, 0.5, 0.2929]], "relaxed_in": "r²SCAN", "before_relaxation": {"source": "a calculated one from the Alexandria database", "space_group": "P4/mmm", "cell": {"a": 3.375, "c": 15.933}, "sites": [["Zr", "2g", 0, 0, 0.1903], ["Zr", "2g", 0, 0, 0.3961], ["Ta", "1a", 0, 0, 0], ["Zn", "1d", 0.5, 0.5, 0.5], ["Zn", "2h", 0.5, 0.5, 0.0888], ["Zn", "2h", 0.5, 0.5, 0.2927]]}}, "notes_on_the_results": {"notes": ["Only some starts reach its moments, and DFT often gives such a metal moments that the real one lacks, so this one's may not be real.", "It has no gap, as the valence and conduction bands overlap, by at least 0.37 eV.", "With spin–orbit coupling it has no gap, as the valence and conduction bands overlap by at least 0.36 eV. Without it there is none, as they overlap by at least 0.37 eV. The two overlaps come from different k-points, so a change in them needn't all be the coupling's."]}, "run_times": {"relaxation_and_ground_state": ["The learned potential PET-MAD, first guess at the structure, which DFT may not use (10 atoms): 11 s on 4 vCPUs (AMD EPYC).", "r²SCAN single point, 7 runs (10 atoms): from 8 s (256 k-points, light settings) to 16 s (256 k-points, spin-polarised, light settings) on 4 vCPUs (AMD EPYC), summing to 83 s.", "r²SCAN single point, 6 runs (20 atoms, spin-polarised): from 10 s to 15 s (both of those: 128 k-points, light settings) on 16 vCPUs (AMD EPYC), summing to 78 s.", "r²SCAN relaxation (10 atoms, 256 k-points, 6 steps): 11 s on 16 vCPUs (AMD EPYC).", "r²SCAN single point with band energies, 4 runs (20 atoms, 256 k-points, spin-polarised): from 13 s (bands at 13 k-points) to 49 s (bands at 219 k-points) on 16 vCPUs (AMD EPYC), summing to 2.0 min.", "r²SCAN single point with density of states (20 atoms, 49 k-points, 392-point k-mesh for the density of states, spin-polarised): 16 s on 16 vCPUs (AMD EPYC).", "r²SCAN+SOC single point with density of states (20 atoms, 49 k-points, 392-point k-mesh for the density of states): 52 s on 16 vCPUs (AMD EPYC).", "r²SCAN+SOC single point with band energies (20 atoms, 49 k-points, bands at 10 k-points): 33 s on 16 vCPUs (AMD EPYC).", "Together these used 88 vCPU-minutes."]}}